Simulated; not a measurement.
{"formula": "PuB2O6", "space_group": "C2", "property": "magnetic ordering temperature, exchange couplings and magnons", "method": {"name": "r²SCAN+rVV10 fit to collinear orders' energies, with a classical Monte Carlo", "program": "The DFT code and UppASD 6.0.2", "known_error": "Our tests had too few crystals with such spins to give its error."}, "notes": ["These values belong to the calculated collinear order, which may well not be the real one, and another order would have others.", "The couplings are from the energies of collinear orders, with the relaxed crystal held. 20 runs were made, in cells of up to 36 atoms. The k-meshes have 24 to 48 points.", "The Curie–Weiss temperature is much rougher than an ordering temperature, and can have the wrong sign where couplings compete.", "With the same couplings, quantum spins S would have mean-field and Curie–Weiss temperatures (S + 1)/S times as large as these classical ones.", "The remaining notes are on the crystal's structure and ground state.", "A partly filled 5f shell has several states in r²SCAN, and a calculation can end in one that is up to 0.1 eV per atom above the lowest, with another gap and another ranking of the magnetic orders.", "r²SCAN puts the filled 5f levels of plutonium too high and the empty ones too low, so the real gap may be much wider than r²SCAN's, as it was by 1.5 to 2 eV in our tests of three dioxides.", "r²SCAN+rVV10 can choose the wrong magnetic order, or give one to a crystal that really has none."], "caution": "Some of these results are doubtful; see the notes after them.", "values": {"curie_temperature_K": null}, "structure": {"cell": {"a": 10.388, "b": 4.17, "c": 5.562, "beta": 109.21}, "sites": [["Pu", "2a", 0, 0, 0], ["B", "4c", 0.2002, 0.6007, 0.3951], ["O", "4c", 0.1007, 0.4912, 0.1953], ["O", "4c", 0.1017, 0.997, 0.8059], ["O", "4c", 0.2152, 0.9314, 0.4013]], "relaxed_in": "r²SCAN+rVV10", "starting_structure": "a guess, made by putting other elements into another crystal's structure, and relaxing or resizing it with learned potentials"}, "ground_state": {"method": "r²SCAN+rVV10", "program": "dft", "energy_above_hull_meV_per_atom": 0, "magnetic_order": "ferromagnetic", "kind_of_order_is_decided_in_this_method": false}, "notes_on_the_results": {"notes": ["Because of the f moments of Pu, none of the figures below is given as a value.", "They are fitted to E = −Σ J e·e over pairs of unit vectors, so a positive J favours parallel spins. There are 7 couplings, out to 8.3 Å, which take in those of longer bonds. Of the couplings, 2 are too small to tell from none, and taken as none. The fit misses the energies by 0.00 meV per spin, where those energies span 2.1 meV per spin. The spins are Pu 2.0 μB, by the orders' net moments. Spin–orbit coupling is left out, and the functional describes the f moments of Pu badly, so what follows may be far from the truth.", "The chief couplings in meV, each with the first atom's number of such neighbours: Pu–Pu +1.03 (2 at 4.17 Å), −0.02 (2 at 5.56 Å), 0.00 (4 at 5.60 Å), +0.01 (4 at 6.58 Å), +0.01 (2 at 8.34 Å).", "All of one atom's couplings add up to: Pu +2.08 meV.", "Cooled in UppASD, the model ends in another collinear order, 0.03 meV per spin below this order. That gain is 3.2% of the cooled state's energy. In that state the Pu–Pu pairs at 5.56 Å that are parallel in this order have a mean cosine of −1.00, and the Pu–Pu pairs at 5.60 Å that are parallel in this order have a mean cosine of −1.00.", "In a classical Monte Carlo (UppASD) the cooled state orders at 1.9 K, against 8.3 K in mean field. That state isn't the collinear order that was calculated. In one direction its order has next to no stiffness, since its layers or chains are hardly coupled or since couplings cancel, and a lone layer or chain of such spins never quite orders. So the Monte Carlo's figure is only an estimate: the temperature at which the order spreads across the finite sample that was simulated, or across one of its layers. Whether and where the real crystal orders would depend on its anisotropy and on quantum fluctuations, which are left out. The Curie–Weiss temperature is +8.0 K for these classical spins.", "The remaining notes are on the crystal's structure and ground state.", "The ground state's moments on plutonium are the spins alone, without the orbital moments that spin–orbit coupling brings. The real moments on plutonium, and their order, may be quite different, or they may vanish.", "The magnetic order is undecided, since the lowest states are too close to rank with confidence."]}, "run_times": {"this_property": ["r²SCAN+rVV10 single point, 20 runs (spin-polarised): from 17 s (18 atoms, 48 k-points) to 3.4 min (36 atoms, 24 k-points) on 16 vCPUs, summing to 29 min.", "UppASD, classical Heisenberg Monte Carlo temperature scan with the model's ground state (1 spin and 7 couplings per cell, supercells of some thousands of spins): 23 s on 16 vCPUs (AMD EPYC).", "Together these used 7.7 vCPU-hours."]}}